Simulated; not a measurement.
{"formula": "C15H10F2O", "space_group": "P-1", "property": "band gap", "method": {"name": "HSE06, without phonons or spin–orbit coupling, but for the values that name the coupling", "program": "dft", "known_error": ""}, "notes": ["Coordinates of k are in the reciprocal axes of the conventional cell."], "structure": {"cell": {"a": 5.989, "b": 7.012, "c": 13.17, "alpha": 95.93, "beta": 93.88, "gamma": 99.87}, "sites": [["C", "2i", 0.0132, 0.3168, 0.3014], ["C", "2i", 0.0401, 0.7341, 0.6017], ["C", "2i", 0.0532, 0.1871, 0.8981], ["C", "2i", 0.0736, 0.2135, 0.7959], ["C", "2i", 0.1232, 0.2575, 0.5765], ["C", "2i", 0.1407, 0.3065, 0.4809], ["C", "2i", 0.1551, 0.7231, 0.7786], ["C", "2i", 0.2452, 0.2218, 0.9673], ["C", "2i", 0.2629, 0.8223, 0.588], ["C", "2i", 0.2872, 0.2757, 0.7618], ["C", "2i", 0.3205, 0.307, 0.6531], ["C", "2i", 0.3758, 0.8113, 0.7683], ["C", "2i", 0.4218, 0.8593, 0.6714], ["C", "2i", 0.459, 0.2838, 0.9343], ["C", "2i", 0.4793, 0.3113, 0.8324], ["H", "2i", 0.0362, 0.8178, 0.4015], ["H", "2i", 0.0784, 0.8129, 0.2564], ["H", "2i", 0.1133, 0.8587, 0.0757], ["H", "2i", 0.1835, 0.3891, 0.2906], ["H", "2i", 0.2265, 0.2047, 0.0473], ["H", "2i", 0.3033, 0.3849, 0.4628], ["H", "2i", 0.3135, 0.8604, 0.5143], ["H", "2i", 0.3558, 0.6392, 0.1943], ["H", "2i", 0.3915, 0.6857, 0.0115], ["H", "2i", 0.5042, 0.8448, 0.8324], ["O", "2i", 0.4883, 0.6277, 0.3707], ["F", "2i", 0.1025, 0.6746, 0.8717], ["F", "2i", 0.3661, 0.0496, 0.3408]], "relaxed_in": "r²SCAN+rVV10", "starting_structure": "a measured one from the Crystallography Open Database"}, "values": {"band_gap_eV": 2.81, "gap_type": "indirect", "valence_top_at": "zone-boundary point k = (0.5, 0, −0.5)", "conduction_bottom_at": "zone-boundary point k = (0, 0, 0.5)", "least_direct_gap_eV": 2.85, "least_direct_gap_at": "zone-boundary point k = (0, 0, 0.5)", "band_gap_with_spin_orbit_eV": 2.81}, "ground_state": {"method": "r²SCAN+rVV10", "program": "dft", "energy_above_hull_meV_per_atom": 247, "band_gap_eV": 2.13, "magnetic_order": "none"}, "notes_on_the_results": {"notes": ["Spin–orbit coupling doesn't change the gap in r²SCAN on this structure, and so is taken not to change HSE06's.", "The remaining notes are on the crystal's structure and ground state.", "Its volume ends 11% smaller and its cell's b ends 7% shorter than in the measured structure from which it began. The calculation leaves out thermal and zero-point expansion."]}, "run_times": {"this_property": ["HSE06 single point with band energies (56 atoms, 24 k-points, bands at 4 k-points): 33 s on 32 vCPUs (AMD EPYC).", "r²SCAN single point, 2 runs (56 atoms): 7 s (24 k-points) and 16 s (80 k-points) on 16 vCPUs (AMD EPYC).", "r²SCAN single point with band energies, 2 runs (56 atoms, 24 k-points): 15 s (bands at 37 k-points) and 28 s (bands at 81 k-points) on 16 vCPUs.", "r²SCAN+SOC single point with band energies (56 atoms, 24 k-points, with a search for the band edges over many further k-points): 63 s on 16 vCPUs (Intel Xeon).", "Together these used 52 vCPU-minutes.", "Of these, the runs added for a study of the band edges with spin–orbit coupling (methods run: r²SCAN, r²SCAN+SOC) used 34 vCPU-minutes.", "A calculation may also rest on runs that weren't added for it."]}}